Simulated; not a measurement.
{"formula": "La2PdZn3Al4", "space_group": "P-4m2", "property": "plasma frequency and Fermi velocity", "method": {"name": "r²SCAN", "program": "The DFT code and BoltzTraP2 26.3.1", "known_error": "In our tests on 28 metals, its plasma frequencies missed the measured ones by 13% in the median and were mostly too high, most of all in the magnets Fe and FeSn, at 1.7 and 2.6 times the measured."}, "notes": ["BoltzTraP2 interpolated the bands from 115 irreducible k-points. The sums over the Fermi surface are at 300 K, without spin–orbit coupling. The plasma frequency is Drude's, unscreened. All electrons are taken to have one mean free path λ, which isn't calculated. Correlations that make electrons heavier are left out."], "values": {"plasma_frequency_eV": 4.37, "rms_fermi_velocity_1e5_m_per_s": 6.01, "resistivity_times_mean_free_path_1e-16_ohm_m2": 16.6, "lowest_plasma_frequency_eV": 3.95, "highest_plasma_frequency_eV": 4.56, "resistivity_times_mean_free_path_along_best_axis_1e-16_ohm_m2": 15.4, "resistivity_times_mean_free_path_along_worst_axis_1e-16_ohm_m2": 19.7}, "structure": {"cell": {"a": 4.318, "c": 10.66}, "sites": [["La", "2g", 0, 0.5, 0.2473], ["Pd", "1a", 0, 0, 0], ["Zn", "1b", 0.5, 0.5, 0], ["Zn", "2g", 0, 0.5, 0.6373], ["Al", "1c", 0.5, 0.5, 0.5], ["Al", "1d", 0, 0, 0.5], ["Al", "2g", 0, 0.5, 0.8767]], "relaxed_in": "r²SCAN", "starting_structure": "a calculated one from the Alexandria database"}, "ground_state": {"method": "r²SCAN", "program": "dft", "energy_above_hull_meV_per_atom": 36, "magnetic_order": "none"}, "notes_on_the_results": {"notes": ["The plasma frequency is 4.56 eV in the ab plane and 3.95 along c, with a root mean square of 4.37. On their own k-mesh, these sums have 0.40 states per eV and atom at the Fermi level.", "The resistivity times λ is 15.4 × 10⁻¹⁶ Ω m² in the ab plane and 19.7 along c, with a harmonic mean of 16.6."]}, "run_times": {"this_property": ["r²SCAN single point with band energies (10 atoms, 256 k-points, bands at 50 k-points): 22 s on 4 vCPUs (AMD EPYC).", "r²SCAN single point with band energies, 2 runs (10 atoms, 256 k-points): 11 s (bands at 115 k-points) and 18 s (bands at 320 k-points) on 16 vCPUs (AMD EPYC).", "BoltzTraP2, band interpolation and Boltzmann transport, 2 runs (10 atoms, 5 bands): 3 s (115 irreducible k-points) and 4 s (50 irreducible k-points) on 4 vCPUs (AMD EPYC).", "Together these used 9.7 vCPU-minutes."]}}